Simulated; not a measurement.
{"formula": "SrNi2F6", "space_group": "P-31m", "property": "phonon spectrum", "method": {"name": "harmonic phonons by finite displacements in r²SCAN+U", "program": "The DFT code for the forces and phonopy 4.13 for the interpolation, with our own scripts for the force constants and sums", "known_error": "In our tests of r²SCAN on magnetic insulators, mostly with a U, the highest optical frequency at Γ, without any longitudinal shift, was typically 1% from the measured one and at worst 35% (17 crystals), and the entropy, which lacks the spins' part, up to 22% too low (4)."}, "notes": ["The force constants are from frozen waves at 4 distinct wavevectors, on a superlattice that is at least 10 Å across.", "The LO–TO splitting is from Born charges and ε∞ found by perturbation theory with PBEsol+U, on the crystal as relaxed in PBEsol+U, with a U of 6.2 eV on Ni, so the longitudinal modes and the highest frequency are less sure than the rest.", "The optical frequencies at Γ are without the shift of the longitudinal modes.", "The sums over the modes are given whether or not the crystal survives to each temperature, and leave out anharmonicity, thermal expansion and the spins' part.", "An instability between the calculated wavevectors could be missed, as could a weak one to a uniform strain.", "The Debye temperature is that of a Debye spectrum with the same mean frequency, and can lie far from the usual one, which rests on the sound waves.", "The dispersion's lines are in the reciprocal axes of the conventional cell, and run from Γ up to the wave that doubles the primitive cell. A point with * is interpolated, which is least sure for the lowest branches, and can make a real mode imaginary. At ζ = 0 the longitudinal modes have their shift for that direction.", "The remaining notes are on the crystal's structure and ground state.", "In our tests on five chlorides and bromides, the gap in r²SCAN with a U was up to 1.5 eV too narrow. We have tested no fluoride, whose gap may be several eV too narrow.", "r²SCAN+U can choose the wrong magnetic order, or give one to a crystal that really has none."], "caution": "The crystal's structure or ground state is in some doubt; see the notes after the results.", "values": {"has_imaginary_modes": false, "highest_frequency_cm-1": 497, "optical_frequencies_at_gamma_cm-1": [104, 136, 136, 144, 144, 165, 197, 197, 217, 239, 258, 258, 306, 306, 341, 341, 368, 368, 369, 398, 423, 424, 424, 465], "highest_longitudinal_frequency_at_gamma_cm-1": 497, "frequencies_at_zone_boundary_cm-1": {"L": [37, 70, 92, 107, 111, 138, 146, 158, 160, 171, 202, 210, 248, 253, 264, 301, 314, 350, 353, 366, 395, 396, 400, 412, 447, 447, 455], "M": [51, 64, 103, 105, 116, 127, 143, 165, 172, 193, 209, 213, 218, 235, 267, 303, 310, 338, 367, 367, 384, 388, 404, 420, 446, 463, 468], "A": [79, 79, 97, 109, 109, 130, 130, 171, 172, 201, 206, 206, 218, 258, 258, 303, 303, 342, 342, 371, 374, 374, 419, 419, 420, 473, 492]}, "dispersion_cm-1": {"(ζ, 0, 0)": {"ζ = 0": [0, 0, 0, 104, 136, 144, 144, 159, 165, 197, 202, 217, 239, 258, 258, 306, 306, 341, 341, 368, 369, 398, 423, 424, 424, 465, 485], "ζ = 1/4*": [32, 59, 93, 103, 108, 134, 149, 150, 162, 200, 209, 220, 225, 245, 266, 304, 309, 337, 352, 368, 376, 394, 416, 423, 435, 461, 480], "ζ = 1/2": [51, 64, 103, 105, 116, 127, 143, 165, 172, 193, 209, 213, 218, 235, 267, 303, 310, 338, 367, 367, 384, 388, 404, 420, 446, 463, 468]}, "(ζ, ζ, 0)": {"ζ = 0": [0, 0, 0, 104, 136, 144, 144, 159, 165, 197, 202, 217, 239, 258, 258, 306, 306, 341, 341, 368, 369, 398, 423, 424, 424, 465, 485], "ζ = 1/3*": [68, 68, 93, 93, 109, 124, 145, 179, 179, 205, 205, 214, 225, 225, 256, 287, 329, 329, 366, 381, 381, 381, 414, 414, 457, 457, 462], "ζ = 1/2": [51, 64, 103, 105, 116, 127, 143, 165, 172, 193, 209, 213, 218, 235, 267, 303, 310, 338, 367, 367, 384, 388, 404, 420, 446, 463, 468]}, "(0, 0, ζ)": {"ζ = 0": [0, 0, 0, 131, 136, 136, 144, 144, 165, 197, 197, 217, 248, 258, 258, 306, 306, 341, 341, 368, 368, 369, 423, 424, 424, 465, 497], "ζ = 1/4*": [48, 48, 68, 128, 128, 136, 136, 147, 168, 202, 202, 209, 238, 258, 258, 304, 304, 342, 342, 370, 371, 371, 422, 422, 422, 469, 495], "ζ = 1/2": [79, 79, 97, 109, 109, 130, 130, 171, 172, 201, 206, 206, 218, 258, 258, 303, 303, 342, 342, 371, 374, 374, 419, 419, 420, 473, 492]}}, "density_of_states": {"bin_width_cm-1": 25, "percent_of_modes": [0, 1, 5, 5, 7, 7, 7, 4, 8, 6, 4, 2, 4, 5, 7, 7, 8, 4, 6, 1]}, "mean_frequency_cm-1": 260, "mean_frequency_by_element_cm-1": {"Sr": 138, "Ni": 237, "F": 288}, "debye_temperature_of_the_mean_frequency_K": 499, "widest_gap_cm-1": 12, "branch_groups": [{"branches": 15, "range_cm-1": [0, 275], "kinetic_energy_percent": {"F": 52, "Ni": 28, "Sr": 20}}, {"branches": 12, "range_cm-1": [287, 497], "kinetic_energy_percent": {"F": 85, "Ni": 15}}], "zero_point_energy_meV_per_atom": 48.4, "vibrational_free_energy_meV_per_atom": {"50 K": 48, "100 K": 46, "200 K": 33, "298 K": 11, "600 K": -95, "1000 K": -293}, "vibrational_entropy_J_per_K_mol_atoms": {"50 K": 2.1, "100 K": 7.0, "200 K": 17.1, "298 K": 25.1, "600 K": 41.1, "1000 K": 53.6}, "isochoric_heat_capacity_J_per_K_mol_atoms": {"50 K": 4.3, "100 K": 10.5, "200 K": 18.3, "298 K": 21.4, "600 K": 24.0, "1000 K": 24.6}, "isochoric_specific_heat_at_298_K_J_per_g_K": 0.605, "mean_on_site_force_constant_N_per_m": {"Sr": 122, "Ni": 246, "F": 110}, "rms_displacement_along_one_axis_at_298_K_Å": {"Sr": 0.093, "Ni": 0.09, "F": 0.122}, "rms_displacement_along_one_axis_at_0_K_Å": {"Sr": 0.042, "Ni": 0.042, "F": 0.065}, "rms_displacement_by_axis_at_298_K_Å": {"Sr": {"c": 0.08, "perpendicular to c": 0.099}, "Ni": {"c": 0.1, "perpendicular to c": 0.085}, "F": {"c": 0.13, "perpendicular to c": 0.118}}}, "structure": {"cell": {"a": 5.247, "c": 5.24}, "sites": [["Sr", "1a", 0, 0, 0], ["Ni", "2d", "1/3", "2/3", 0.5], ["F", "6k", 0.3637, 0, 0.2884]], "relaxed_in": "r²SCAN+U (U = 2.4 eV on Ni)", "starting_structure": "a calculated one from the Alexandria database"}, "ground_state": {"method": "r²SCAN+U", "program": "dft", "energy_above_hull_meV_per_atom": 14, "magnetic_order": "ferromagnetic", "kind_of_order_is_decided_in_this_method": false}, "notes_on_the_results": {"notes": ["The zone's boundary is listed only where a wave doubles the cell. The softest mode there has 39% of its kinetic energy on F, 36% on Sr and 25% on Ni, and moves the atoms mostly perpendicular to c. F moves furthest.", "The forces are those of its calculated ferromagnetic order at 0 K.", "The remaining notes are on the crystal's structure and ground state.", "The magnetic order is undecided, since the lowest states are too close to rank with confidence.", "The gap depends on the order: in r²SCAN+U and on the same k-points, another state, with opposed spins and no net moment, has a gap that is 0.07 eV wider."]}, "run_times": {"this_property": ["r²SCAN+U single point, 9 runs (9 atoms, 96 k-points, spin-polarised): 15 to 42 s each on 4 vCPUs, summing to 4.5 min.", "r²SCAN+U single point, 20 runs (18 atoms, 48 k-points, spin-polarised): 10 to 19 s each on 16 vCPUs (AMD EPYC), summing to 5.2 min.", "PBEsol+U single point, 2 runs (9 atoms, spin-polarised): 8 s (81 k-points) and 9 s (7×7×7 k-mesh) on 4 vCPUs.", "PBEsol+U relaxation (9 atoms, 81 k-points, spin-polarised, 5 steps): 12 s on 4 vCPUs (Intel Xeon).", "PBEsol+U single point with band energies, 3 runs (9 atoms, 7×7×7 k-mesh, spin-polarised): from 12 s (bands at 68 k-points) to 17 s (bands at 33 k-points) on 4 vCPUs, summing to 45 s.", "PBEsol+U DFPT permittivity and Born charges with their ground state (9 atoms, 81 k-points, further k-points of its own for the field's response, spin-polarised): 42 s on 4 vCPUs (Intel Xeon).", "phonopy, phonon spectrum and thermal properties from given force constants (9 atoms): 3 s on 4 vCPUs (AMD EPYC).", "phonopy, phonon density of states from given force constants (9 atoms): 2 s on 4 vCPUs (AMD EPYC).", "phonopy, phonon dispersion from given force constants (9 atoms): 2 s on 4 vCPUs (AMD EPYC).", "Together these used 1.8 vCPU-hours."]}}